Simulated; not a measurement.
{"formula": "Am2Sn2O7", "space_group": "Fd-3m", "property": "orbital make-up of the electronic states", "method": {"name": "r²SCAN, with Löwdin's projections of the states", "program": "our DFT code", "known_error": "In our tests on 61 crystals, our DFT code and VASP agreed within 0.05 eV on a centre and 1 point on a share nine times in ten, but another choice of orbitals often changes a share by 10 to 60% of itself, and typically moves a centre by 0.1 eV, or by 0.3 for an early metal's d and 0.7 for a metal's p."}, "notes": ["Our DFT code projects the states on free atoms' orbitals, made orthogonal by Löwdin's method, and our own script averages over energy, so counts and shares are approximate.", "A shell's centre is the mean energy of the middle 80% of its filled states, over all its element's atoms, and its marks are the means around their 10% and 90% points. Its count includes its share of the bonds, so a formally empty shell has one too.", "What a shell has below the lowest energy that is counted, as in the 2s bands of N, O and F, is left out, so its count can be short.", "Energies are from the valence-band top, and states are counted down to −12 eV, or −17 for Sn 5s. A shell may have gaps between its marks, so its centre is a mean and needn't be a level. Weight in a distant band can pull a mark far out, and the centre too.", "In reality the 5f states of Am are much changed by spin–orbit coupling and by correlation, which are left out, so their figures are only a rough guide.", "The shares of the highest filled and the lowest empty state are means over any states that are degenerate with them. Those within 0.3 eV can differ, since a flatter band nearby can outweigh that state.", "The rest of the states lies in shells that aren't named, such as most elements' outer s, or in no orbital, as between the atoms. Most metals' empty p shells aren't projected on, so their neighbours' counts and shares take in part of that weight.", "The d shell of Am is wide enough to take in part of the neighbours' states, so its weight in the filled states can be too high.", "These states are calculated without spin–orbit coupling, which would split Sn 5p.", "The remaining notes are on the crystal's structure and ground state.", "Nearly all the compounds of Am from which the hull is built are copies of like elements' compounds, so a missing competing phase is likelier than usual.", "A partly filled 5f shell has several states in r²SCAN, and a calculation can end in one that is up to 0.1 eV per atom above the lowest, with another gap and another ranking of the magnetic orders. In our tests against measurement, r²SCAN bound trivalent americium too weakly, by about 0.8 eV for each Am atom, and tetravalent by 0.4. So it can make americium divalent where it really isn't.", "The ground state's moments on americium are the spins alone, without the orbital moments that spin–orbit coupling brings. In trivalent americium, the usual kind, the orbital moment cancels the spin, so americium may really have no moment.", "r²SCAN puts the filled 5f levels of americium too high and the empty ones too low, so the real gap may be much wider than r²SCAN's, as it was by 1.5 to 2 eV in our tests of three dioxides.", "The ground state's two gaps alone don't show whether spin–orbit coupling has inverted the bands.", "With spin–orbit coupling a gap in r²SCAN is usually too narrow, unless the bands are inverted, so it needn't be nearer the real one than the gap without.", "r²SCAN can choose the wrong magnetic order, or give one to a crystal that really has none."], "structure": {"origin_choice": 2, "cell": {"a": 10.571}, "sites": [["Am", "16c", 0, 0, 0], ["Sn", "16d", 0.5, 0.5, 0.5], ["O", "8a", 0.125, 0.125, 0.125], ["O", "48f", 0.4165, 0.125, 0.125]], "relaxed_in": "r²SCAN", "starting_structure": "a guess, made by putting other elements into another crystal's structure, with its cell estimated from like compounds, by learned potentials and a fit to DFT's volumes"}, "values": {"filled_shells": {"Am 6d": {"electrons_per_atom": 1.1, "centre_eV": -4.69, "lower_mark_eV": -6.3, "upper_mark_eV": -2.9}, "Am 5f": {"electrons_per_atom": 6.2, "centre_eV": -0.89, "lower_mark_eV": -2.5, "upper_mark_eV": -0.3}, "Sn 5s": {"electrons_per_atom": 0.6, "centre_eV": -8.11, "lower_mark_eV": -9.1, "upper_mark_eV": -5.5}, "Sn 5p": {"electrons_per_atom": 0.9, "centre_eV": -5.66, "lower_mark_eV": -7.1, "upper_mark_eV": -4.0}, "O 2p": {"electrons_per_atom": 4.9, "centre_eV": -4.21, "lower_mark_eV": -6.7, "upper_mark_eV": -2.8}}, "shares_within_0.3_eV_of_the_valence_band_top_percent": {"Am 5f": 83, "O 2p": 13, "Am 6d": 2, "the rest": 2}, "shares_within_0.3_eV_of_the_conduction_band_bottom_percent": {"Am 5f": 85, "O 2p": 9, "Am 6d": 1, "Sn 5p": 1, "the rest": 3}, "shares_of_the_highest_filled_state_percent": {"Am 5f": 82, "O 2p": 15, "Am 6d": 1, "Sn 5p": 1, "the rest": 2}, "shares_of_the_lowest_empty_state_percent": {"Am 5f": 91, "Sn 5p": 2, "O 2p": 1, "the rest": 6}, "other_spins_edge_below_the_valence_band_top_eV": 2.26, "other_spins_edge_above_the_conduction_band_bottom_eV": 0.84, "top_and_bottom_have_opposite_spins": false}, "ground_state": {"method": "r²SCAN", "program": "our DFT code", "energy_above_hull_meV_per_atom": 0, "magnetic_order": "ferromagnetic"}, "run_times": {"this_property": ["Our DFT code, r²SCAN single point with density of states (22 atoms, 5×5×5 k-mesh, 9×9×9 k-mesh for the density of states, spin-polarised): 48 s on 16 vCPUs (Intel Xeon)."]}}